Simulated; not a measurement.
{"material": "amorphous SiO₂/largely crystalline HfO₂ with an oxide layer of 75% Al and 25% Ac", "family": "dipole layers between amorphous silica and largely crystalline hafnia", "design": {"dopant": "Ac", "codopant": "Al", "share": 75}, "added_cations_1e14_per_cm2": {"Ac": 1.81, "Al": 5.44}, "method": "Learned potentials made this structure. NEP89 quenched the two films, and PET-MAD relaxed them, and then, with every mass set to 25 u, melted the middle of the stack at 5000 K, held it at 3200 K for 4.5 ps, cooled it to 1400 K in 9 ps and then to 100 K, and relaxed it. r²SCAN at 500 eV (PAW, Γ point, dipole correction) then relaxed it for up to 12 steps, towards 0.12 eV/Å. Atoms tagged 0 stayed where the potentials put them, and those tagged 2 moved as one body. The undoped stacks' and crystalline oxides' values were calculated beforehand in the DFT code, with the same PAW files. A threshold shift is the vacuum step of a blank, which is the same stack with a layer of HfO₂, less this stack's.", "check_against_measurements": "This method missed its check: for six elements, differences between mean shifts were 0.32 V off, where 0.25 was allowed and predicting no change gives 0.44. That supports a large change's direction, and not its size. The other quantities are unchecked. No measured shift was compared for Ac. Measured with Al alone, in other stacks: +40 mV for each 10¹⁴/cm² (Suarez-Segovia et al., IEEE Electron Device Letters), and +0.12 V for 0.56 nm of its oxide (Zheng et al., IEEE Transactions on Electron Devices, 2022).", "limits": "There is no silicon channel, gate metal or fixed charge, and the layer was put at the interface by hand. The potentials have no explicit long-range electrostatics. PET-MAD's energies favour large dipoles more than r²SCAN's do, so it probably exaggerates differences between layers. The slab's free faces can set its gap. The melt's height is fixed by an assumed volume for each oxide, which the added thickness mostly repeats.", "note": "This is one small glass. Its step scatters from glass to glass by 0.6 to 1.2 V, depending on the layer, so only the mean of many is a prediction. A state's shares are as the DFT code divides it among the atoms, and another division would give other shares.", "zero_of_the_shifts": "The blank only adds HfO₂ to HfO₂, which should shift nothing, yet its vacuum step lies 0.26 ± 0.05 V from that of the stack with no layer, for an unknown cause. So the zero of these shifts is unsure by about that much, and those from the blank were mostly more negative than the measured ones. This layer's mean shift is negative from the blank and positive from the stack with no layer, so the calculation doesn't show which way it moves a threshold.", "threshold_shift_of_all_cells_V": {"mean": -0.082, "standard_error": 0.082, "cells": 128, "mean_from_the_stack_with_no_layer": 0.183}, "r2SCAN": {"vacuum_step_hafnia_less_silica_eV": 0.262, "slab_gap_eV": 3.445, "highest_filled_state_shares": {"Si": 0.03, "O": 0.95, "Hf": 0.0, "Ac": 0.0, "Al": 0.01}, "lowest_empty_state_shares": {"Si": 0.31, "O": 0.68, "Hf": 0.0, "Ac": 0.0, "Al": 0.0}, "threshold_shift_V": -2.344, "largest_force_left_eV_per_angstrom": 0.069, "dopants": {"Ac": {"effective_coordination_number": 7.48, "oxygen_bond_angstrom": 2.688, "share_of_its_oxygens_on_Si": 0.5, "share_of_its_oxygens_on_Hf": 0.56}, "Al": {"effective_coordination_number": 4.31, "oxygen_bond_angstrom": 1.801, "share_of_its_oxygens_on_Si": 0.52, "share_of_its_oxygens_on_Hf": 0.38}}, "Si_O_Si_bridges": 41, "oxygens_on_one_Si": 13, "O_O_bonds": 0}, "structure_from_the_learned_potentials": {"cell_angstrom": [10.5, 10.5, 29.0], "elements": "Si Si Si O O Si O Si O O O O O Si O Si O Si O O O Si O O Si O O O O O Si Si Si O Si Si O Si O O O O Si O Si O O O O O Si Si O O O Si Si O O O Si O O Si O O O O O O O O Hf O O O Hf O O O O O O O O O O O Hf Hf O O O O Hf O Hf Hf Hf Hf Hf O O O O Hf O Hf O Hf Hf O O O O Hf O O Hf O Hf Hf Hf O O Hf Hf O Hf Hf O O O O Hf O O O O O O O O O Ac O O Al Ac O O O Al O O O Al Al O Al O O O Al", "tags": "10000010011110101010001000001111110011000001101000111111111011110110100012221221221222211111122111212121121212221121112221122111221221211122122111111111111111111111", "positions_angstrom": [[1.433, 1.524, 10.84], [4.351, 6.326, 8.907], [2.448, 8.462, 8.058], [2.838, 4.144, 6.218], [7.627, 9.33, 5.36], [5.653, 1.527, 7.807], [5.194, 0.701, 9.097], [7.677, 0.293, 6.054], [6.146, 0.677, 6.488], [0.96, 4.914, 13.664], [8.368, 8.253, 13.732], [10.433, 6.518, 10.452], [10.306, 0.851, 16.054], [7.079, 5.138, 6.16], [8.591, 10.03, 11.764], [1.261, 4.443, 6.468], [2.247, 6.781, 12.282], [0.442, 7.311, 6.408], [4.338, 9.704, 11.137], [1.574, 8.473, 6.674], [0.241, 3.421, 5.666], [9.214, 2.897, 5.983], [3.325, 4.408, 12.121], [8.537, 1.519, 5.324], [8.112, 7.9, 5.99], [5.745, 7.101, 8.748], [7.882, 7.853, 7.611], [10.353, 6.924, 7.859], [0.805, 2.299, 9.516], [0.555, 0.162, 11.007], [0.04, 7.666, 9.333], [9.569, 10.261, 10.539], [9.15, 5.559, 10.728], [9.374, 4.207, 9.771], [7.291, 6.694, 8.6], [4.309, 4.074, 6.896], [9.583, 8.261, 16.112], [9.42, 7.474, 14.716], [3.362, 9.729, 8.406], [4.557, 2.524, 7.208], [8.149, 4.062, 5.598], [8.451, 0.153, 7.472], [8.473, 1.536, 8.341], [9.543, 8.919, 9.632], [3.91, 0.0, 9.776], [7.405, 5.312, 7.752], [1.493, 8.337, 9.349], [3.285, 7.091, 7.972], [7.002, 2.208, 8.41], [9.685, 7.836, 5.556], [4.666, 9.893, 12.747], [1.581, 6.486, 13.716], [7.933, 6.406, 10.039], [2.883, 1.126, 10.273], [7.598, 4.413, 16.714], [7.899, 9.69, 13.157], [4.142, 1.771, 14.699], [9.003, 1.097, 9.765], [1.353, 2.437, 12.112], [4.376, 4.826, 8.331], [3.673, 5.97, 12.008], [4.737, 6.464, 13.09], [4.015, 6.328, 10.453], [0.01, 3.51, 8.947], [0.984, 4.418, 8.087], [3.747, 0.78, 15.996], [4.262, 0.875, 13.293], [9.368, 2.627, 7.581], [8.162, 0.272, 14.306], [7.318, 6.586, 5.426], [1.026, 5.926, 5.83], [5.529, 4.662, 5.97], [1.332, 9.903, 19.617], [3.762, 6.391, 21.854], [6.25, 1.144, 23.613], [3.762, 9.89, 21.856], [6.526, 2.847, 19.629], [6.292, 6.391, 21.656], [1.045, 6.387, 21.677], [10.361, 4.654, 20.003], [6.249, 4.642, 23.61], [3.45, 1.137, 23.674], [5.134, 4.579, 19.889], [8.689, 8.139, 23.676], [1.004, 4.637, 23.633], [6.249, 8.147, 23.606], [9.019, 2.884, 21.862], [10.176, 2.984, 18.036], [6.681, 9.966, 19.543], [3.9, 8.106, 18.307], [5.211, 8.141, 20.012], [7.685, 4.578, 19.519], [5.344, 6.532, 18.058], [6.291, 9.898, 21.652], [2.301, 6.388, 23.257], [7.834, 6.604, 17.803], [1.308, 6.342, 19.56], [9.128, 4.761, 18.109], [10.137, 1.136, 22.157], [9.351, 0.994, 17.891], [7.542, 9.889, 23.241], [2.785, 6.353, 18.021], [1.046, 9.889, 21.676], [7.754, 1.277, 19.434], [7.889, 1.812, 16.558], [2.301, 2.886, 23.256], [0.416, 7.626, 13.991], [10.134, 4.636, 22.159], [7.756, 8.199, 19.777], [7.542, 6.388, 23.243], [2.301, 9.888, 23.257], [9.018, 9.887, 21.86], [7.971, 9.792, 17.821], [2.441, 1.194, 19.739], [6.294, 2.887, 21.654], [1.237, 2.928, 19.502], [2.838, 2.934, 17.958], [5.163, 1.165, 20.021], [7.542, 2.885, 23.243], [3.449, 8.138, 23.673], [4.88, 4.64, 22.137], [3.929, 4.685, 18.181], [6.626, 6.513, 19.592], [1.046, 2.882, 21.674], [3.765, 2.889, 21.858], [9.235, 8.137, 18.209], [3.868, 1.162, 18.248], [2.379, 4.606, 19.773], [4.879, 8.142, 22.135], [4.882, 1.14, 22.137], [5.291, 9.937, 18.099], [1.005, 8.139, 23.634], [8.688, 4.635, 23.674], [2.646, 6.672, 14.894], [10.135, 8.138, 22.159], [5.159, 4.576, 16.523], [10.419, 1.097, 19.891], [3.912, 8.382, 16.316], [1.006, 1.14, 23.634], [8.692, 1.135, 23.675], [2.697, 9.917, 18.018], [9.019, 6.388, 21.864], [3.448, 4.64, 23.672], [6.02, 7.203, 15.461], [6.169, 9.686, 15.859], [6.279, 9.65, 12.98], [9.315, 3.032, 14.251], [4.338, 7.289, 14.637], [1.712, 9.556, 15.784], [2.422, 8.124, 19.776], [8.989, 5.104, 12.205], [3.983, 8.931, 13.843], [6.413, 3.074, 16.394], [2.957, 2.81, 14.473], [10.396, 8.116, 19.995], [5.659, 2.206, 15.058], [2.198, 3.585, 13.123], [9.61, 4.62, 13.773], [5.538, 2.503, 17.912], [8.997, 1.615, 15.116], [0.104, 9.751, 18.019], [9.124, 5.914, 14.862], [10.419, 6.343, 18.029], [6.436, 5.91, 16.597]]}, "structure_after_r2SCAN": {"cell_angstrom": [10.5, 10.5, 29.0], "elements": "Si Si Si O O Si O Si O O O O O Si O Si O Si O O O Si O O Si O O O O O Si Si Si O Si Si O Si O O O O Si O Si O O O O O Si Si O O O Si Si O O O Si O O Si O O O O O O O O Hf O O O Hf O O O O O O O O O O O Hf Hf O O O O Hf O Hf Hf Hf Hf Hf O O O O Hf O Hf O Hf Hf O O O O Hf O O Hf O Hf Hf Hf O O Hf Hf O Hf Hf O O O O Hf O O O O O O O O O Ac O O Al Ac O O O Al O O O Al Al O Al O O O Al", "tags": "10000010011110101010001000001111110011000001101000111111111011110110100012221221221222211111122111212121121212221121112221122111221221211122122111111111111111111111", "positions_angstrom": [[1.376, 1.481, 10.807], [4.351, 6.326, 8.907], [2.448, 8.462, 8.058], [2.838, 4.144, 6.218], [7.627, 9.33, 5.36], [5.653, 1.527, 7.807], [5.172, 0.72, 9.099], [7.677, 0.293, 6.054], [6.146, 0.677, 6.488], [0.824, 4.849, 13.576], [8.208, 8.148, 13.616], [10.418, 6.503, 10.444], [10.11, 0.806, 15.97], [7.079, 5.138, 6.16], [8.518, 9.943, 11.694], [1.261, 4.443, 6.468], [2.12, 6.734, 12.207], [0.442, 7.311, 6.408], [4.257, 9.63, 11.063], [1.574, 8.473, 6.674], [0.241, 3.421, 5.666], [9.214, 2.897, 5.983], [3.152, 4.362, 11.976], [8.537, 1.519, 5.324], [8.112, 7.9, 5.99], [5.745, 7.101, 8.748], [7.882, 7.853, 7.611], [10.353, 6.924, 7.859], [0.773, 2.255, 9.464], [0.517, 0.108, 10.976], [0.041, 7.656, 9.334], [9.525, 10.224, 10.514], [9.128, 5.552, 10.71], [9.37, 4.21, 9.74], [7.291, 6.694, 8.6], [4.309, 4.074, 6.896], [9.409, 8.184, 15.999], [9.255, 7.381, 14.619], [3.362, 9.729, 8.406], [4.557, 2.524, 7.208], [8.149, 4.062, 5.598], [8.451, 0.153, 7.472], [8.473, 1.536, 8.341], [9.535, 8.908, 9.572], [3.882, 0.006, 9.76], [7.405, 5.312, 7.752], [1.494, 8.323, 9.345], [3.285, 7.091, 7.972], [7.002, 2.208, 8.41], [9.685, 7.836, 5.556], [4.556, 9.818, 12.672], [1.427, 6.424, 13.63], [7.928, 6.418, 10.03], [2.841, 1.117, 10.256], [7.39, 4.32, 16.59], [7.776, 9.604, 13.067], [3.983, 1.698, 14.594], [8.975, 1.08, 9.765], [1.226, 2.383, 12.075], [4.376, 4.826, 8.331], [3.55, 5.918, 11.959], [4.584, 6.343, 13.085], [3.977, 6.331, 10.438], [0.011, 3.506, 8.941], [0.984, 4.418, 8.087], [3.568, 0.716, 15.877], [4.102, 0.795, 13.188], [9.368, 2.627, 7.581], [8.031, 0.191, 14.201], [7.318, 6.586, 5.426], [1.026, 5.926, 5.83], [5.529, 4.662, 5.97], [1.109, 9.814, 19.489], [3.517, 6.3, 21.719], [6.004, 1.054, 23.478], [3.517, 9.8, 21.721], [6.291, 2.768, 19.503], [6.046, 6.301, 21.522], [0.799, 6.296, 21.543], [10.124, 4.578, 19.869], [6.003, 4.552, 23.476], [3.205, 1.047, 23.539], [4.888, 4.474, 19.76], [8.444, 8.048, 23.542], [0.759, 4.547, 23.499], [6.004, 8.057, 23.472], [8.774, 2.794, 21.727], [9.949, 2.902, 17.917], [6.457, 9.877, 19.426], [3.69, 8.019, 18.187], [4.988, 8.051, 19.882], [7.449, 4.484, 19.382], [5.133, 6.422, 17.941], [6.046, 9.808, 21.518], [2.056, 6.298, 23.122], [7.628, 6.511, 17.692], [1.091, 6.259, 19.431], [8.922, 4.679, 17.989], [9.891, 1.045, 22.022], [9.128, 0.907, 17.798], [7.297, 9.799, 23.106], [2.572, 6.262, 17.904], [0.801, 9.799, 21.541], [7.515, 1.198, 19.307], [7.673, 1.717, 16.442], [2.056, 2.796, 23.122], [0.235, 7.536, 13.861], [9.888, 4.545, 22.024], [7.533, 8.108, 19.661], [7.297, 6.298, 23.109], [2.056, 9.798, 23.123], [8.773, 9.796, 21.725], [7.756, 9.706, 17.716], [2.203, 1.111, 19.62], [6.048, 2.797, 21.519], [1.014, 2.841, 19.372], [2.607, 2.839, 17.832], [4.923, 1.085, 19.892], [7.296, 2.795, 23.108], [3.204, 8.048, 23.538], [4.635, 4.55, 22.003], [3.702, 4.592, 18.048], [6.41, 6.424, 19.473], [0.801, 2.792, 21.54], [3.519, 2.799, 21.723], [9.02, 8.049, 18.094], [3.646, 1.074, 18.138], [2.147, 4.515, 19.641], [4.634, 8.052, 22.0], [4.636, 1.05, 22.002], [5.067, 9.85, 17.99], [0.76, 8.049, 23.499], [8.443, 4.545, 23.54], [2.47, 6.6, 14.816], [9.89, 8.048, 22.024], [4.941, 4.488, 16.386], [10.179, 1.005, 19.761], [3.732, 8.292, 16.202], [0.76, 1.049, 23.499], [8.446, 1.044, 23.541], [2.488, 9.83, 17.902], [8.774, 6.297, 21.73], [3.203, 4.549, 23.537], [5.861, 7.131, 15.377], [5.973, 9.671, 15.753], [6.17, 9.607, 12.847], [9.16, 2.942, 14.14], [4.175, 7.217, 14.61], [1.483, 9.501, 15.679], [2.198, 8.039, 19.648], [8.901, 5.075, 12.164], [3.891, 8.839, 13.743], [6.205, 2.999, 16.275], [2.845, 2.787, 14.371], [10.17, 8.029, 19.867], [5.506, 2.11, 14.926], [2.069, 3.559, 13.046], [9.481, 4.537, 13.725], [5.321, 2.41, 17.776], [8.807, 1.551, 15.03], [-0.116, 9.667, 17.897], [8.987, 5.821, 14.806], [10.208, 6.258, 17.904], [6.23, 5.815, 16.491]]}, "run_times": ["melt and quench of 2 cells with the learned potential PET-MAD, 64 runs (164 atoms): 2,962 to 7,570 s each on 4 vCPUs (AMD EPYC).", "r²SCAN relaxation, 128 runs (164 atoms): 256 to 1,338 s each on 16 vCPUs (AMD EPYC, Intel Xeon).", "HSE06 single point, 4 runs (164 atoms): 573 to 1,251 s each on 16 vCPUs (AMD EPYC, Intel Xeon)."]}